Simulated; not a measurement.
{"formula": "MgNi15Al4", "space_group": "P4/mmm", "property": "orbital make-up of the electronic states", "method": {"name": "r²SCAN, with Löwdin's projections of the states", "program": "our DFT code", "known_error": "In our tests on 61 crystals, our DFT code and VASP agreed within 0.05 eV on a centre and 1 point on a share nine times in ten, but another choice of orbitals often changes a share by 10 to 60% of itself, and typically moves a centre by 0.1 eV, or by 0.3 for an early metal's d and 0.7 for a metal's p."}, "notes": ["Our DFT code projects the states on free atoms' orbitals, made orthogonal by Löwdin's method, and our own script averages over energy, so counts and shares are approximate.", "A shell's centre is the mean energy of the middle 80% of its filled states, over all its element's atoms, and its marks are the means around their 10% and 90% points. Its count includes its share of the bonds, so a formally empty shell has one too.", "Energies are from the Fermi level, and states are counted down to −12 eV, or −17 for Al 3p. A shell may have gaps between its marks, so its centre is a mean and needn't be a level. Weight in a distant band can pull a mark far out, and the centre too.", "Densities of states are of both spins, and are converged to about 5%, except beside narrow peaks and in dips. Those at the Fermi level are averaged over about 0.1 eV, so beside a steep edge they take in its tail.", "The rest of the states lies in shells that aren't named, such as most elements' outer s, or in no orbital, as between the atoms. Most metals' empty p shells aren't projected on, so their neighbours' counts and shares take in part of that weight.", "The remaining notes are on the crystal's structure and ground state.", "r²SCAN can give a metal moments that are too large, or that the real one lacks, and can choose the wrong order."], "structure": {"cell": {"a": 3.544, "c": 17.684}, "sites": [["Mg", "1a", 0, 0, 0], ["Ni", "1c", 0.5, 0.5, 0], ["Ni", "2e", 0, 0.5, 0.5], ["Ni", "2h", 0.5, 0.5, 0.2032], ["Ni", "2h", 0.5, 0.5, 0.4011], ["Ni", "4i", 0, 0.5, 0.1047], ["Ni", "4i", 0, 0.5, 0.3018], ["Al", "2g", 0, 0, 0.2025], ["Al", "2g", 0, 0, 0.4009]], "relaxed_in": "r²SCAN", "starting_structure": "a calculated one from the Alexandria database"}, "values": {"filled_shells": {"Ni 3d": {"electrons_per_atom": 8.9, "centre_eV": -2.01, "lower_mark_eV": -3.8, "upper_mark_eV": -0.7}, "Al 3p": {"electrons_per_atom": 2.4, "centre_eV": -4.34, "lower_mark_eV": -7.3, "upper_mark_eV": -1.7}}, "states_at_the_fermi_level_per_eV_per_atom": 0.51, "mean_states_per_eV_per_atom_in_ranges_from_the_fermi_level": {"−1.5 to 0 eV": 1.9, "−0.3 to 0 eV": 0.54, "0 to 0.3 eV": 0.62, "0 to 1.5 eV": 0.42}, "shares_at_the_fermi_level_percent": {"Ni 3d": 79, "Al 3p": 5, "the rest": 16}, "states_at_the_fermi_level_per_eV_per_atom_of_its_element": {"Ni 3d": 0.53, "Al 3p": 0.13}}, "ground_state": {"method": "r²SCAN", "program": "our DFT code", "energy_above_hull_meV_per_atom": 19, "magnetic_order": "ferromagnetic"}, "notes_on_the_results": {"notes": ["Within 1.5 eV of the Fermi level the density of states, per eV and atom and averaged over about 0.1 eV, is highest (3.04) at −1.25 eV. It stays above half of that from −2.03 to −0.53 eV, which reaches beyond those 1.5 eV. Within 1.5 eV of the Fermi level it is lowest (0.26) at +0.95 eV."]}, "run_times": {"this_property": ["Our DFT code, r²SCAN single point with density of states (20 atoms, 300 k-points, 1,444-point k-mesh for the density of states, spin-polarised): 79 s on 16 vCPUs (AMD EPYC)."]}}